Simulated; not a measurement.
{"formula": "SrRuF6", "space_group": "P-1", "property": "Mössbauer parameters", "of": {"nucleus": "99Ru"}, "method": {"name": "r²SCAN", "program": "dft", "known_error": "In our tests its isomer shifts missed 11 measured ones by 0.06 mm/s on average, of a range of 1.9."}, "notes": ["The parameters are for atoms at rest. Velocities are for the γ ray of 89.4 keV. The coupling is eQVzz, for the excited level's tabulated quadrupole moment Q of +231 mb (Stone, IAEA, INDC(NDS)-0833, 2021).", "The hyperfine field rests on the calculated magnetic order, leaves out its orbital and dipolar parts, which can be as large, and isn't given as a value. In our tests on two oxides, with parallel spins, it was 0.9 and 2.9 times the measured one.", "The isomer shift is against Ru metal, from the density at the nucleus by a straight line that is fitted to the measured shifts of 11 sites. Four of those are complex ions, which we calculated in salts of our own choice. We haven't compared this nucleus's calculated couplings with measured ones.", "The gradients are those of the magnetic state, whose order, uneven filling of the orbitals or slight distortion can give a site a gradient or an asymmetry that the structure's symmetry forbids.", "The gradient at Ru depends on how its open d shell is filled, which spin–orbit coupling, left out here, can change. In our tests on four salts of Fe with nearly degenerate d orbitals, the splittings were mostly 1.6 to 3 times too large.", "The remaining notes are on the crystal's structure and ground state.", "r²SCAN can choose the wrong magnetic order, or give one to a crystal that really has none."], "caution": "The crystal's structure or ground state is in some doubt; see the notes after the results.", "structure": {"cell": {"a": 4.637, "b": 4.672, "c": 4.894, "alpha": 97.51, "beta": 97.85, "gamma": 98.33}, "sites": [["Sr", "1a", 0, 0, 0], ["Ru", "1h", 0.5, 0.5, 0.5], ["F", "2i", 0.1634, 0.2628, 0.573], ["F", "2i", 0.2541, 0.5612, 0.1649], ["F", "2i", 0.4369, 0.8401, 0.7456]], "relaxed_in": "r²SCAN", "starting_structure": "a calculated one, made by putting other elements into a structure from the Materials Project or the Crystallography Open Database and relaxing it with the learned potential PET-OMat"}, "values": {"sites": {"Ru": {"isomer_shift_mm_per_s": -0.31, "quadrupole_coupling_mm_per_s": 1.73, "Vzz_1e21_V_per_m2": 22.3, "asymmetry": 0.05, "Vzz_axis": "at 17° to its shortest bond (to F)", "contact_hyperfine_field_T": null}}}, "ground_state": {"method": "r²SCAN", "program": "dft", "energy_above_hull_meV_per_atom": 0, "magnetic_order": "antiferromagnetic", "kind_of_order_is_decided_in_this_method": false}, "notes_on_the_results": {"notes": ["At Ru the calculation gives a contact hyperfine field of size 42.1 T.", "By Löwdin's projections, Ru's d orbitals hold 5.87 electrons, and dxy + dx²−y² − (dxz + dyz)/2 − dz² is +0.69, with z along the axis of Vzz. These counts move charge from anions to cations, so they compare only between sites with like neighbours, and to about 0.03 electron. A positive imbalance makes Vzz more positive, but uneven p orbitals, which aren't counted, often outweigh it.", "The remaining notes are on the crystal's structure and ground state.", "The crystal's relaxation began in space group R-3 with 8 atoms in the primitive cell, and didn't keep that symmetry.", "The magnetic order is undecided, since the lowest states are too close to rank with confidence.", "Without a U, the gap in r²SCAN of a compound with moments on an open d shell can be several times too narrow.", "The ground state leaves out spin–orbit coupling, which is strong on Ru, and can change or remove the moments, and with them the order and any gap."]}, "run_times": {"this_property": ["r²SCAN single point with electric field gradients (16 atoms, 216 k-points, spin-polarised): 23 s on 16 vCPUs (AMD EPYC).", "r²SCAN single point (16 atoms, 216 k-points, spin-polarised): 30 s on 16 vCPUs (AMD EPYC).", "Together these used 14 vCPU-minutes."]}}